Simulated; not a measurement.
{"material": "amorphous Ti₅₁Al₂₆Nb₁₈Zr₅ oxide", "family": "optical oxide films and glasses", "design": {"base": "Ti", "second": "Al", "second_percent": 26, "third": "Zr", "third_percent": 5, "fourth": "Nb", "fourth_percent": 18}, "nominal_atomic_percent": {"Al": 8.78, "Nb": 6.08, "O": 66.22, "Ti": 17.23, "Zr": 1.69}, "method": "One cell of this glass, which learned potentials quenched from the melt and DFT then relaxed. One cell's values scatter about the glass's. Springs kept the hot anions from pairing. So fast a quench leaves more disorder than a real glass has, and the composition may really crystallise or unmix. VASP then calculated the cells in r²SCAN+rVV10 at one k-point, without spin. A cell counts as relaxed if no force is over 0.15 eV/Å. A learned potential proposes how the ions follow a strain or a field, and directions in which it slides are pinned. That can leave one cell's modulus a fifth too high. The moduli are Voigt's averages, an upper bound. Neighbours are counted within 1.32 times the cation's usual distance to its three nearest anions, and their means are over the cations. The mean bond length averages each kind of bond's median. The formation energy is from the elements' crystals and molecules, whose runs had their own cutoff and k-meshes, with no correction. The electrons' responses are plain r²SCAN's. The spectrum is of independent electrons on a finer mesh, with the empty bands raised by HSE06's shift. Tauc's line is fitted where α is 30,000 to 200,000 per cm, and no gap is given where it ends well below the cells' lowest transitions. The index is at 633 nm, from ε∞ in a finite field, with that spectrum's dispersion.", "check_against_measurements": {"summary": "Against measurements on dense films and bulk glasses of oxides and oxynitrides, this method's mean error, and its root-mean-square error in a change, were: density 1% low and 5% (45 cases); Young's modulus 18% low and 21% (29 cases); index 1% high and 3% (34 cases); dielectric constant κ 3% low and 37% (76 cases); Tauc gap 13% low and 23% (31 cases, and 1 with no value). Over amorphous materials of all sorts, they were 1% high and 2% for 50 bond lengths, and 1% high and 13% for 53 coordination numbers. No formation energy or thermal conductivity was compared.", "properties": {"density": {"bar": "met", "least_change_taken_as_resolved": "12%"}, "Young's modulus": {"bar": "missed, with an error in a change of 21% (23% among films), against a bar of 11% and 64% for predicting no change", "least_change_taken_as_resolved": "26%"}, "refractive index": {"bar": "missed, with an error in a change of 4.1% among films, against a bar of 3.5% and 19% for predicting no change", "least_change_taken_as_resolved": "7%"}, "dielectric constant κ": {"bar": "missed, with an error in a change of 37% (45% among films), against a bar of 15% and 90% for predicting no change", "least_change_taken_as_resolved": "57%"}, "Tauc gap": {"bar": "missed, with an error in a change of 23%, against a bar of 9% and 39% for predicting no change", "least_change_taken_as_resolved": "26%"}, "mean bond length": {"bar": "missed, with an error in a change of 2.7% among films, against a bar of 2% and 22% for predicting no change", "least_change_taken_as_resolved": "4%"}, "mean coordination number": {"bar": "missed, with an error in a change of 13% (15% among films), against a bar of 10% and 69% for predicting no change", "least_change_taken_as_resolved": "17%"}}}, "atoms_in_the_cell": {"Al": 10, "Nb": 6, "O": 66, "Ti": 17, "Zr": 1}, "density_g_per_cm3": 4.129, "youngs_modulus_gpa": 136.339, "mean_coordination": 5.559, "mean_bond_length_angstrom": 1.932, "formation_energy_ev_per_atom": -3.193, "bulk_modulus_gpa": 103.362, "shear_modulus_gpa": 53.251, "failures": [], "structure_from_the_learned_potential": {"cubic_cell_side_angstrom": 10.385, "positions_angstrom": {"Al": [[8.998, 3.762, 9.95], [0.37, 4.096, 1.945], [4.533, 9.922, 10.007], [7.93, 1.975, 6.504], [6.461, 0.016, 2.153], [8.988, 9.098, 2.533], [1.023, 8.91, 3.872], [4.221, 3.49, 8.724], [0.053, 1.331, 1.316], [2.684, 0.843, 4.105]], "Nb": [[7.259, 9.452, 5.519], [2.46, 5.761, 3.286], [1.817, 9.141, 1.007], [5.357, 6.839, 5.422], [4.963, 1.969, 6.303], [5.382, 6.575, 9.435]], "O": [[8.904, 0.722, 5.42], [9.32, 4.71, 1.075], [3.025, 0.572, 0.261], [7.448, 6.457, 10.062], [8.412, 4.408, 8.371], [8.196, 7.57, 1.806], [2.853, 3.559, 9.794], [7.027, 7.541, 4.713], [6.572, 0.734, 6.342], [9.03, 9.006, 9.356], [7.482, 0.866, 9.152], [5.795, 5.114, 5.733], [0.103, 3.887, 5.997], [1.579, 5.175, 1.105], [2.646, 7.26, 2.094], [4.866, 2.949, 0.941], [9.545, 2.07, 10.372], [0.534, 10.381, 0.276], [8.099, 2.969, 4.989], [2.667, 5.18, 5.212], [2.1, 2.476, 4.615], [5.482, 6.45, 1.119], [1.788, 8.349, 7.196], [5.353, 9.116, 2.64], [9.863, 6.795, 8.323], [0.19, 10.142, 7.913], [0.092, 6.485, 5.92], [0.744, 4.9, 3.486], [7.558, 9.957, 3.651], [2.25, 9.917, 2.892], [7.898, 9.829, 1.192], [8.426, 8.521, 6.528], [3.716, 1.646, 2.782], [6.433, 4.493, 2.817], [1.896, 7.475, 4.474], [6.782, 1.726, 2.735], [1.266, 10.294, 5.099], [3.776, 0.48, 5.662], [5.946, 8.548, 9.728], [6.178, 6.697, 7.642], [0.241, 4.353, 9.245], [9.626, 8.478, 4.191], [5.547, 4.647, 8.88], [7.317, 3.403, 0.159], [9.269, 1.81, 7.633], [9.527, 3.044, 3.036], [3.797, 7.26, 6.515], [5.632, 0.503, 0.634], [1.683, 5.342, 7.591], [6.576, 3.041, 7.054], [0.359, 8.552, 2.124], [3.723, 8.661, 0.568], [1.295, 2.546, 1.594], [1.517, 1.959, 7.073], [3.747, 3.324, 7.009], [5.131, 2.662, 4.702], [3.574, 6.257, 9.41], [4.985, 1.91, 8.766], [3.638, 4.4, 2.816], [4.432, 6.753, 3.788], [5.442, 8.889, 6.0], [8.706, 5.777, 3.694], [4.002, 9.724, 8.301], [8.381, 5.392, 6.206], [9.687, 0.534, 2.691], [1.34, 7.901, 9.978]], "Ti": [[3.143, 2.141, 1.115], [9.247, 0.644, 9.142], [7.705, 8.327, 0.02], [4.503, 7.7, 2.058], [0.329, 8.32, 8.547], [6.308, 1.988, 10.074], [5.206, 3.248, 2.789], [1.896, 5.124, 9.73], [1.979, 3.47, 6.028], [9.373, 4.264, 4.521], [1.963, 6.655, 6.244], [9.995, 5.165, 7.522], [8.918, 7.054, 5.132], [6.878, 4.899, 7.343], [3.567, 9.187, 6.748], [8.412, 1.58, 3.658], [0.304, 0.827, 6.476]], "Zr": [[7.604, 5.644, 1.639]]}}, "structure_relaxed_by_dft": {"cubic_cell_side_angstrom": 10.389, "positions_angstrom": {"Al": [[9.009, 3.764, 9.965], [0.385, 4.08, 1.962], [4.566, 9.905, 9.999], [7.928, 1.972, 6.498], [6.467, 0.019, 2.128], [8.989, 9.091, 2.524], [1.01, 8.911, 3.87], [4.208, 3.529, 8.714], [0.062, 1.315, 1.31], [2.678, 0.833, 4.109]], "Nb": [[7.27, 9.47, 5.509], [2.453, 5.767, 3.269], [1.846, 9.135, 1.013], [5.365, 6.849, 5.423], [4.966, 1.974, 6.322], [5.385, 6.576, 9.45]], "O": [[8.877, 0.691, 5.413], [9.354, 4.713, 1.083], [3.024, 0.528, 0.272], [7.437, 6.44, 10.056], [8.42, 4.381, 8.379], [8.199, 7.565, 1.79], [2.846, 3.555, 9.795], [7.031, 7.55, 4.699], [6.567, 0.737, 6.354], [9.033, 9.029, 9.349], [7.475, 0.94, 9.175], [5.814, 5.12, 5.732], [0.104, 3.891, 6.022], [1.621, 5.161, 1.153], [2.646, 7.275, 2.078], [4.856, 2.964, 0.949], [9.547, 2.068, 10.381], [0.545, 10.372, 0.273], [8.112, 2.959, 4.984], [2.644, 5.185, 5.219], [2.08, 2.465, 4.616], [5.48, 6.461, 1.116], [1.797, 8.351, 7.219], [5.345, 9.149, 2.628], [9.855, 6.811, 8.322], [0.202, 10.156, 7.929], [0.089, 6.48, 5.916], [0.736, 4.906, 3.501], [7.558, 9.948, 3.628], [2.269, 9.902, 2.895], [7.903, 9.826, 1.168], [8.408, 8.515, 6.541], [3.705, 1.647, 2.78], [6.43, 4.499, 2.82], [1.897, 7.475, 4.474], [6.791, 1.722, 2.725], [1.246, 10.299, 5.093], [3.778, 0.479, 5.647], [5.973, 8.553, 9.709], [6.191, 6.704, 7.641], [0.245, 4.362, 9.266], [9.615, 8.47, 4.195], [5.563, 4.656, 8.893], [7.326, 3.455, 0.212], [9.272, 1.794, 7.621], [9.541, 3.042, 3.042], [3.798, 7.273, 6.516], [5.631, 0.516, 0.615], [1.686, 5.341, 7.607], [6.583, 3.043, 7.043], [0.356, 8.561, 2.132], [3.747, 8.634, 0.537], [1.304, 2.532, 1.586], [1.527, 1.964, 7.096], [3.752, 3.353, 7.001], [5.133, 2.661, 4.711], [3.568, 6.224, 9.415], [4.985, 1.955, 8.771], [3.657, 4.404, 2.845], [4.417, 6.768, 3.795], [5.443, 8.895, 5.976], [8.686, 5.763, 3.708], [4.031, 9.768, 8.288], [8.391, 5.402, 6.224], [9.693, 0.528, 2.686], [1.333, 7.893, 9.993]], "Ti": [[3.152, 2.119, 1.104], [9.229, 0.642, 9.162], [7.721, 8.308, 0.011], [4.51, 7.709, 2.072], [0.336, 8.331, 8.558], [6.288, 2.056, 10.107], [5.195, 3.264, 2.812], [1.905, 5.124, 9.756], [1.975, 3.474, 6.026], [9.388, 4.271, 4.527], [1.959, 6.655, 6.245], [10.0, 5.169, 7.548], [8.907, 7.059, 5.157], [6.887, 4.916, 7.345], [3.574, 9.2, 6.745], [8.416, 1.573, 3.655], [0.308, 0.841, 6.498]], "Zr": [[7.625, 5.618, 1.643]]}}, "run_times": ["melt and quench on the learned potential PET-MAD-S 1.6 (with VASP's single points, to correct its pressure), 6 runs (98 to 100 atoms): 4,086 to 12,830 s each on 4 vCPUs (AMD EPYC, Intel Xeon).", "r²SCAN+rVV10 relaxation in VASP, 6 runs (98 to 100 atoms): 491 to 3,725 s each on 16 vCPUs (AMD EPYC, Intel Xeon).", "r²SCAN response to a field in VASP, 4 runs (98 to 100 atoms): 1,771 to 2,126 s each on 16 vCPUs (AMD EPYC).", "r²SCAN+rVV10 force constants in VASP, 4 runs (98 to 100 atoms): 604 to 1,047 s each on 16 vCPUs (AMD EPYC, Intel Xeon).", "r²SCAN+rVV10 elastic constants in VASP, 6 runs (98 to 100 atoms): 1,105 to 2,037 s each on 16 vCPUs (AMD EPYC, Intel Xeon).", "HSE06 levels in VASP, 4 runs (98 to 100 atoms): 205 to 378 s each on 16 vCPUs (AMD EPYC, Intel Xeon).", "r²SCAN optical spectrum in VASP, 4 runs (98 to 100 atoms): 880 to 1,066 s each on 16 vCPUs (AMD EPYC)."]}